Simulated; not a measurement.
{"formula": "Mg2MnAsO6", "space_group": "P1", "property": "altermagnetism and spin splitting", "method": {"name": "r²SCAN+U (U = 1.7 eV on Mn)", "program": "dft", "known_error": "Its classing of a given order agreed with a second analysis for all 137 antiferromagnets in our tests, so it is as sure as the calculated order and structure."}, "notes": ["The remaining notes are on the crystal's structure and ground state.", "In our tests on oxides, the gap in r²SCAN with a U missed measured ones by 0.5 eV on average, and was about as often too wide as too narrow.", "r²SCAN+U can choose the wrong magnetic order, or give one to a crystal that really has none."], "values": {"is_altermagnet": false, "largest_spin_moment_within_a_sphere_μB": 3.32}, "structure": {"cell": {"a": 4.936, "b": 5.054, "c": 5.236, "alpha": 62.54, "beta": 89.83, "gamma": 61.69}, "sites": [["Mg", "1a", 0, 0, 0], ["Mg", "1a", 0.4881, 0.0138, 0.4838], ["Mn", "1a", 0.2749, 0.4451, 0.8553], ["As", "1a", 0.7862, 0.4241, 0.3743], ["O", "1a", 0.0536, 0.2727, 0.1611], ["O", "1a", 0.1624, 0.2637, 0.6544], ["O", "1a", 0.424, 0.5209, 0.1594], ["O", "1a", 0.5695, 0.5253, 0.65], ["O", "1a", 0.697, 0.8619, 0.1847], ["O", "1a", 0.8845, 0.973, 0.6316]], "relaxed_in": "r²SCAN+U (U = 1.7 eV on Mn)", "starting_structure": "a calculated one from the Alexandria database"}, "ground_state": {"method": "r²SCAN+U", "program": "dft", "energy_above_hull_meV_per_atom": 92, "magnetic_order": "antiferromagnetic"}, "notes_on_the_results": {"notes": ["In the calculated order, spins are parallel out to 4.94 Å, and opposed in all of the Mn–Mn pairs at 5.05 Å and in all at 5.12 Å. The real crystal's pattern can be another.", "It isn't an altermagnet, since a translation takes one spin's atoms to the other's, which makes the two spins' bands the same at every k-point. None of the orders that were searched is one."]}}